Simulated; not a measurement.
{"material": "amorphous In₀.₉Hf₀.₁O₁.₅₅ on 4H-SiC", "family": "amorphous insulators on GaN and silicon carbide", "design": {"channel": "4H-SiC", "host": "In", "guest": "Hf", "share": 0.1, "nitrogen": 0}, "what": "one cell of amorphous In₀.₉Hf₀.₁O₁.₅₅", "formula": "Hf5In40O70", "method": "Quenched from the melt with the learned potential PET-MAD, which also gave the vibrations, and relaxed with its cell in r²SCAN (our DFT code). The gap with vibrations is from one snapshot, so its difference from the gap at rest is noisy. A gap is at Γ. It passes over one filled level for every 20 anions, and up to as many empty ones that are spread over fewer than ten atoms. The optical permittivity is from r²SCAN in VASP.", "check_against_measurements": {"summary": "Barriers for holes were compared with 18 photoemission values from three groups, mostly of simple oxides on GaN. A change of insulator within one group's values was 0.63 eV off, against 1.03 eV for predicting no change, but among the metal oxides alone it was hardly better than predicting no change. Barriers for electrons failed the same check (1.6 eV off, no better than no change), and oxynitrides, the interface's own dipole and the other properties are unchecked.", "properties": {"barrier for holes": {"bar": "missed, with an error in a change of 0.63 eV, where 0.5 was allowed and predicting no change gives 1.03", "least_change_taken_as_resolved": "0.65 eV"}}, "failed": {"barrier for electrons": "an error in a change of 1.63 eV, against a bar of 0.50 and 1.60 for predicting no change"}}, "known_limit": "Against 12 measured cases on GaN and SiC, ten of this method's conduction edges were within about 0.8 eV, as often high as low. MgO's was about 3 eV too low, and that of an oxide of Al and Ti 1.5 eV too high. So a change in the barrier for electrons between insulators was no better than predicting none.", "caveats": ["By our own rule, a cell is partly crystallised if its cations' strongest Bragg peak is over half a perfect crystal's. Glassy ones have 0.15 to 0.4 of it, and some lie between.", "The hybrid's gaps of these glasses can miss those of real films by about 2 eV either way. Silica's is 9.9 eV against a measured 8.9 (Afanas'ev and Stesmans, 2000), and MgO's barriers on GaN are 2.3 eV for holes and 0.1 for electrons, against a measured 1.2 and 2.8 (Supardan and colleagues, 2019)."], "quench_ps": 14.1, "partly_crystallised": false, "density_g_cm3": 6.747, "optical_permittivity_zz": 4.239, "gap_ev": {"r2scan": 1.686, "hse06": 2.639, "dielectric_dependent_pbe0": 3.235, "dielectric_dependent_pbe0_with_vibrations": 3.074}, "cations": {"Hf": {"anions_around": 5.8, "median_bond_angstrom": 2.088}, "In": {"anions_around": 5.425, "median_bond_angstrom": 2.161}}, "largest_force_left_ev_angstrom": 0.055, "structure_from_learned_potential": {"lattice_angstrom": [[11.75, 0.0, 0.0], [0.0, 11.75, 0.0], [0.0, 0.0, 11.75]], "sites_fractional": [["Hf", 0.6131, 0.6188, 0.3831], ["O", 0.6914, 0.3574, 0.6373], ["O", 0.4477, 0.3658, 0.6257], ["O", 0.5958, 0.1776, 0.4984], ["O", 0.3602, 0.1181, 0.2596], ["O", 0.5527, 0.0182, 0.8921], ["In", 0.7333, 0.2872, 0.4682], ["Hf", 0.2844, 0.9496, 0.5556], ["O", 0.8641, 0.9596, 0.3575], ["In", 0.5595, 0.2241, 0.6708], ["O", 0.2987, 0.2441, 0.8007], ["O", 0.9999, 0.2565, 0.0142], ["In", 0.4055, 0.7332, 0.5019], ["In", 0.8759, 0.6136, 0.597], ["O", 0.9963, 0.0109, 0.9905], ["O", 0.4699, 0.698, 0.3349], ["O", 0.3824, 0.8406, 0.6503], ["In", 0.9527, 0.4407, 0.9939], ["O", 0.1098, 0.8152, 0.0853], ["O", 0.1224, 0.0103, 0.291], ["In", 0.6158, 0.1728, 0.9588], ["In", 0.8079, 0.291, 0.1856], ["O", 0.344, 0.8719, 0.1873], ["O", 0.4582, 0.3323, 0.2935], ["In", 0.6694, 0.9018, 0.9612], ["In", 0.4925, 0.463, 0.1854], ["O", 0.7821, 0.6127, 0.4423], ["O", 0.6098, 0.0022, 0.2786], ["O", 0.0191, 0.3945, 0.8338], ["O", 0.4877, 0.1754, 0.0849], ["O", 0.1356, 0.6901, 0.2886], ["O", 0.5111, 0.0502, 0.6669], ["O", 0.4325, 0.921, 0.4401], ["O", 0.3351, 0.5674, 0.4873], ["In", 0.6572, 0.7844, 0.6851], ["In", 0.5134, 0.6645, 0.9371], ["O", 0.0572, 0.4831, 0.3788], ["O", 0.8797, 0.4465, 0.1528], ["O", 0.7447, 0.0634, 0.0252], ["In", 0.5759, 0.0029, 0.4986], ["In", 0.2292, 0.1729, 0.3633], ["O", 0.8089, 0.4528, 0.869], ["In", 0.5334, 0.1701, 0.2645], ["O", 0.2405, 0.3489, 0.4013], ["O", 0.6435, 0.5503, 0.2276], ["O", 0.7867, 0.822, 0.8464], ["In", 0.2048, 0.1872, 0.6628], ["Hf", 0.4334, 0.9463, 0.7848], ["O", 0.0643, 0.1824, 0.4404], ["O", 0.8075, 0.8567, 0.0896], ["Hf", 0.3202, 0.1865, 0.1036], ["In", 0.3934, 0.3939, 0.7986], ["In", 0.0593, 0.1127, 0.1347], ["In", 0.8962, 0.1364, 0.9233], ["O", 0.942, 0.4558, 0.6102], ["In", 0.853, 0.3355, 0.7276], ["O", 0.9662, 0.6472, 0.7517], ["O", 0.6775, 0.7732, 0.3035], ["In", 0.0066, 0.0186, 0.4339], ["In", 0.4009, 0.404, 0.4536], ["In", 0.1723, 0.6177, 0.4439], ["O", 0.6996, 0.8861, 0.5492], ["In", 0.9511, 0.8394, 0.9648], ["O", 0.8849, 0.2432, 0.5706], ["O", 0.8665, 0.3623, 0.3771], ["O", 0.1386, 0.6439, 0.613], ["O", 0.524, 0.5272, 0.8007], ["O", 0.0673, 0.8605, 0.8264], ["O", 0.273, 0.0178, 0.7181], ["O", 0.1043, 0.9489, 0.5664], ["O", 0.3196, 0.5135, 0.1933], ["O", 0.886, 0.681, 0.2402], ["O", 0.0781, 0.1506, 0.7984], ["O", 0.4818, 0.4872, 0.0131], ["O", 0.5433, 0.8041, 0.8195], ["O", 0.578, 0.4652, 0.4537], ["In", 0.1005, 0.5063, 0.7202], ["O", 0.8995, 0.1383, 0.2015], ["In", 0.2817, 0.5132, 0.016], ["In", 0.1514, 0.2877, 0.8983], ["In", 0.0373, 0.6627, 0.1444], ["O", 0.9331, 0.6564, 0.9972], ["O", 0.933, 0.7695, 0.5362], ["In", 0.8195, 0.6376, 0.8581], ["In", 0.1792, 0.4186, 0.2451], ["O", 0.3169, 0.9239, 0.9075], ["O", 0.729, 0.6212, 0.6991], ["O", 0.5719, 0.7953, 0.0778], ["O", 0.1705, 0.2423, 0.2038], ["O", 0.6834, 0.6157, 0.9787], ["O", 0.29, 0.1183, 0.5192], ["O", 0.5661, 0.6759, 0.5575], ["O", 0.2393, 0.477, 0.8402], ["In", 0.201, 0.8523, 0.2846], ["In", 0.8087, 0.8059, 0.4171], ["O", 0.1328, 0.3455, 0.6193], ["O", 0.6882, 0.3129, 0.0515], ["In", 0.1587, 0.0065, 0.867], ["O", 0.6959, 0.2252, 0.2997], ["In", 0.5098, 0.8533, 0.25], ["O", 0.1066, 0.5029, 0.091], ["In", 0.5892, 0.5069, 0.6349], ["In", 0.7796, 0.0056, 0.2009], ["In", 0.28, 0.8181, 0.0353], ["Hf", 0.0119, 0.3355, 0.4948], ["O", 0.2416, 0.8054, 0.4556], ["O", 0.3406, 0.6728, 0.968], ["O", 0.2081, 0.0897, 0.0265], ["O", 0.2792, 0.3308, 0.0225], ["In", 0.7306, 0.6964, 0.1383], ["In", 0.8858, 0.5238, 0.3162], ["O", 0.5476, 0.2926, 0.8394], ["In", 0.054, 0.7951, 0.6656], ["In", 0.6401, 0.4348, 0.9311], ["O", 0.7779, 0.2022, 0.8212]]}, "structure_after_r2scan": {"lattice_angstrom": [[11.692, 0.079, -0.607], [0.079, 12.014, -0.219], [-0.607, -0.219, 11.609]], "sites_fractional": [["Hf", 0.6228, 0.6244, 0.3787], ["O", 0.6996, 0.3656, 0.6282], ["O", 0.4683, 0.3687, 0.6183], ["O", 0.5991, 0.1678, 0.4994], ["O", 0.3595, 0.1332, 0.2598], ["O", 0.5221, 0.0268, 0.9265], ["In", 0.7189, 0.2873, 0.4528], ["Hf", 0.2793, 0.9436, 0.541], ["O", 0.8592, 0.9539, 0.3712], ["In", 0.5911, 0.2271, 0.6802], ["O", 0.3209, 0.246, 0.7737], ["O", 0.9372, 0.2303, 0.0322], ["In", 0.4126, 0.7314, 0.4956], ["In", 0.8855, 0.6222, 0.6127], ["O", 0.9836, 0.0142, 0.9678], ["O", 0.4714, 0.698, 0.3296], ["O", 0.386, 0.8443, 0.6427], ["In", 0.967, 0.3972, 0.0021], ["O", 0.1072, 0.8108, 0.0837], ["O", 0.1344, 0.0074, 0.2869], ["In", 0.5814, 0.1851, 0.9815], ["In", 0.8263, 0.2724, 0.1854], ["O", 0.337, 0.8647, 0.178], ["O", 0.5374, 0.3253, 0.3354], ["In", 0.6559, 0.9114, 0.9717], ["In", 0.5332, 0.4084, 0.1784], ["O", 0.7965, 0.6271, 0.4468], ["O", 0.5938, 0.994, 0.2628], ["O", 0.0164, 0.3806, 0.8343], ["O", 0.4717, 0.2233, 0.1057], ["O", 0.1607, 0.6651, 0.2718], ["O", 0.5162, 0.0595, 0.6901], ["O", 0.4183, 0.9161, 0.4327], ["O", 0.3344, 0.5718, 0.4955], ["In", 0.6727, 0.7971, 0.702], ["In", 0.5115, 0.6661, 0.9384], ["O", 0.0547, 0.4759, 0.3793], ["O", 0.9004, 0.427, 0.1562], ["O", 0.729, 0.0881, 0.0334], ["In", 0.5479, 0.0075, 0.5211], ["In", 0.2312, 0.1749, 0.3602], ["O", 0.8098, 0.43, 0.8826], ["In", 0.5354, 0.1568, 0.2835], ["O", 0.2589, 0.3463, 0.3968], ["O", 0.6642, 0.5353, 0.2407], ["O", 0.7791, 0.8707, 0.8488], ["In", 0.2079, 0.1814, 0.6348], ["Hf", 0.4287, 0.9503, 0.7873], ["O", 0.0838, 0.1915, 0.458], ["O", 0.7929, 0.8822, 0.1033], ["Hf", 0.3001, 0.2003, 0.1062], ["In", 0.4023, 0.3992, 0.7758], ["In", 0.0527, 0.1012, 0.123], ["In", 0.8473, 0.1162, 0.9129], ["O", 0.9383, 0.4574, 0.6104], ["In", 0.8618, 0.3276, 0.7195], ["O", 0.9779, 0.6253, 0.7858], ["O", 0.68, 0.7746, 0.3054], ["In", 0.0036, 0.0428, 0.4017], ["In", 0.4158, 0.4148, 0.4442], ["In", 0.1665, 0.6174, 0.4439], ["O", 0.6811, 0.9017, 0.5641], ["In", 0.9487, 0.8469, 0.9397], ["O", 0.8853, 0.2456, 0.5541], ["O", 0.8501, 0.3642, 0.3691], ["O", 0.0902, 0.65, 0.5964], ["O", 0.5255, 0.5336, 0.8012], ["O", 0.0728, 0.8629, 0.817], ["O", 0.2717, 0.0149, 0.7066], ["O", 0.0992, 0.9506, 0.54], ["O", 0.3456, 0.4485, 0.199], ["O", 0.8968, 0.6704, 0.2361], ["O", 0.0933, 0.1537, 0.7683], ["O", 0.486, 0.483, 0.0175], ["O", 0.5461, 0.813, 0.8284], ["O", 0.5749, 0.4957, 0.4625], ["In", 0.097, 0.5106, 0.7257], ["O", 0.9254, 0.1199, 0.2358], ["In", 0.2995, 0.5015, 0.0253], ["In", 0.1729, 0.2971, 0.847], ["In", 0.0349, 0.6556, 0.1346], ["O", 0.9074, 0.6981, 0.0062], ["O", 0.8873, 0.7954, 0.6023], ["In", 0.8306, 0.6029, 0.873], ["In", 0.1766, 0.4229, 0.2475], ["O", 0.3101, 0.9131, 0.8955], ["O", 0.74, 0.6273, 0.7141], ["O", 0.5698, 0.7891, 0.0751], ["O", 0.1564, 0.2451, 0.1968], ["O", 0.6892, 0.6135, 0.9825], ["O", 0.3046, 0.1066, 0.5105], ["O", 0.5795, 0.6915, 0.5658], ["O", 0.2489, 0.4732, 0.8326], ["In", 0.2007, 0.8403, 0.2704], ["In", 0.789, 0.8285, 0.4494], ["O", 0.1346, 0.353, 0.6273], ["O", 0.6718, 0.3268, 0.0805], ["In", 0.1586, 0.014, 0.8516], ["O", 0.7167, 0.1847, 0.2859], ["In", 0.5066, 0.8443, 0.2424], ["O", 0.1115, 0.5003, 0.0825], ["In", 0.5991, 0.5197, 0.6418], ["In", 0.7676, 0.018, 0.2202], ["In", 0.267, 0.8117, 0.0165], ["Hf", 0.0038, 0.3435, 0.494], ["O", 0.2328, 0.7948, 0.4491], ["O", 0.3392, 0.6624, 0.9763], ["O", 0.2033, 0.0863, 0.0219], ["O", 0.2541, 0.328, 0.0084], ["In", 0.7441, 0.7182, 0.1379], ["In", 0.8647, 0.5218, 0.3058], ["O", 0.5571, 0.2989, 0.8466], ["In", 0.0588, 0.8205, 0.6445], ["In", 0.644, 0.4387, 0.9429], ["O", 0.7686, 0.1915, 0.7751]]}, "run_times": ["r²SCAN and HSE06 on the channel's crystal in our DFT code (8 atoms): 8 s on 16 vCPUs (Intel Xeon).", "melt, quench and vibrations of the glass with PET-MAD, 6 runs (115 atoms): 1,716 to 1,802 s each on 4 vCPUs (AMD EPYC).", "r²SCAN relaxation of the glass in our DFT code, 6 runs (115 atoms): 236 to 539 s each on 16 vCPUs (AMD EPYC, Intel Xeon).", "levels of the glass in our DFT code, once with HSE06 and twice with dielectric-dependent PBE0, 6 runs (115 atoms): 492 to 1,246 s each on 16 vCPUs (AMD EPYC, Intel Xeon).", "melt and quench of the insulator on the channel with PET-MAD, 10 runs (287 atoms): 749 to 1,466 s each on 16 vCPUs (AMD EPYC, Intel Xeon).", "r²SCAN relaxation of the stack in our DFT code, 10 runs (383 atoms): 252 to 558 s each on 16 vCPUs (AMD EPYC, Intel Xeon)."]}